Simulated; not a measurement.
{"property": "capture of carriers at a defect's level", "host": "crystalline InGaZnO₄, with Ga and Zn ordered in rows", "formula": "InGaZnO4", "space_group": "P2/m", "defect": "Al on a site of Zn next to N on a site of O", "symbol": "Al_Zn–N_O", "level": "(+3/+2)", "lies_on": "site 1 of O's 4 kinds (2 Ga and 2 Zn at a mean 1.99 Å in the crystal)", "method": "Every value is calculated by DFT, and not measured, in our plane-wave PAW DFT code. Each is under its method's name: the screened hybrid HSE06; DD-r²SCAN, which is r²SCAN with a share of 1/ε∞ = 0.247 of unscreened exact exchange; the middle-range hybrid HISS; or plain r²SCAN, whose gap is too narrow. The cell has 168 sites, on r²SCAN's lattice, with one mean-value k-point and smooth cutoffs centred on 510 eV (HSE06 and HISS) and 540 eV (DD-r²SCAN and r²SCAN). Each charge's start came from a search of many sites, shapes and spins in r²SCAN and HSE06, on an earlier build. HSE06 relaxed those starts. To find two states that a downhill path joins, one charge's structure is then given the other charge and relaxed. Each method relaxed both states at those spins, and followed each along the line through the minima, with closed shells kept unpolarised. Lower electronic states were searched for at both minima's structures, and not at the other points. The points take a looser SCF tolerance than the default, which moved a test's energy by under 0.2 meV. Where the carrier leaves its orbital on the defect, the difference of the two curves is extended as a straight line. Levels have Kumagai and Oba's correction (Phys. Rev. B 89, 195205), and count from that method's own band edges. The ions beyond the cell are added, as a second vibration that a point charge displaces, to the relaxation energies, Huang–Rhys factors, light, barriers and cross-sections. Cross-sections follow Alkauskas, Yan and Van de Walle (Phys. Rev. B 90, 075202), on each method's anharmonic curves. All take HSE06's electron–phonon coupling with the bands within 26 meV of the edge, uncorrected for the cell's charge, and a point charge's Sommerfeld factor at HSE06's harmonic mean mass. That analysis is by our own code. There is no spin–orbit coupling, dispersion term, vibrational entropy or narrowing of the gap by vibrations.", "lab_check": {"result": "This kind missed most of the marks that were set before it was compared with measurements. Only its levels passed. The figures are HSE06's, mostly for Si, Ge and GaN, and no gate oxide or silicon nitride was checked.", "levels": "Passed in HSE06 and DD-r²SCAN, and missed in the other two. 55 of 57 were found, and missed by 0.13 eV on average (10% of the gap), and by up to 0.67. DD-r²SCAN's missed by 0.13, HISS's by 0.18 and r²SCAN's by 0.28. Differences within a host missed by 0.14 eV, which is 90% of their mean size, though those over 0.2 eV had the right sign in 93% of pairs. The only three in oxides (Ga₂O₃ and ZnO) were all about 0.4 eV too shallow (34 to 71% of their depth). HSE06's gaps of GaN and AlN are 8% too narrow, and the other hybrids' 5 to 16% too wide. Oxides' gaps may be further off.", "relaxation_energies": "Missed. 20 were too large by 0.17 eV on average (53% of the measured mean), as an offset and not a factor, and the other hybrids' were larger still. In GaN about 0.07 eV of that comes from how the measured ones are defined. Changes within a host were good to 28%, and those over 0.1 eV had the right sign in 96% of pairs. Ten phonon energies were 37% too low, largely as they leave out the ions beyond the cell.", "light": "Missed. All 16 energies were too low, by 0.45 eV on average (17%; DD-r²SCAN's missed by 12% and HISS's by 11%) and by up to 1.3 in ZnO, though changes over 0.2 eV within a host all had the right sign. Ten widths in GaN were within 11% on average, but their order was unreliable.", "cross_sections": "Missed badly. 30 of 44 got a value. The 16 that release under three times their relaxation energy were off by a median factor of 10, and by up to 10⁵. The other 14 were off by a median factor of about 6,000, and by up to 10¹⁰ or more, nearly all too low, as were all 7 at attractive centres.", "barriers": "Missed. The cross-sections' own had a value for only 11, which missed by 0.02 eV on average, or as much as their size. Of the 16 classical barriers on the curves, 8 were under 0.1 eV, and the rest were 0.12 to 2.3 eV. So a high barrier or a small cross-section here doesn't show that the real capture is slow."}, "known_error": "A random sample, of 69 levels of 25 defects, was repeated in HSE06 in a cell about twice as large, at one k-point. In gaps over 2 eV the levels moved by 0.3% of the gap on average, the relaxation energies by 1.5% of their mean and the barriers by 5% of theirs. In narrower gaps those were 1.3%, 7% and 27%, the last mostly in a few cases. Cross-sections typically moved under twofold, but at worst by over 10⁵ (in Ge). By the later, fuller set of those repeats, about one in nine distances between the minima, and one in seven Huang–Rhys factors, moved by 10% or more. Searching 26 crossings in all coordinates changed their barriers by about 20% of their mean, and lowered 5 by over 0.1 eV. In a small cell, VASP's HSE06 repeated 172 sums of the two relaxation energies to 0.3% of their mean in the wider gaps, and to 0.5% in the narrower. In one more it ended in another electronic state, and was 55% higher. A barrier that rests on an extended curve is rough. Searching 61 defects again, with three times the random moves, found a lower state at 7 of their 183 stable charges (4%).", "definitions": "Q is the mass-weighted distance along the straight line from the higher charge's minimum (x = 0) to the lower's (x = 1). A charge's relaxation energy is its energy at the other's structure above its own minimum. Its phonon energy is from the cell's curvature along Q about that minimum, and its Huang–Rhys factor counts the phonons in its relaxation. A barrier on the curves is the least classical energy at which the two states meet, with the carrier at its band's edge. Tunnelling or a crossing off the line can make a real activation energy far lower, and a repulsive centre's field adds to it. Marcus's is (released − λ)²/4λ, for the mean relaxation energy λ, where the two are within twofold. A capture is inverted if it releases more than the final charge's relaxation energy. Light's energies are vertical ones, between the level and that band's edge. They're given where they lie in the gap and both charges keep the carrier on the defect, and don't show that it glows. A width is at half height, for a Gaussian. It takes one vibration along the line for all those in the cell, and so is narrower than they would give wherever soft and stiff ones both take part. A cross-section is for direct capture by many phonons alone, into one final structure, and is the coefficient over √(3kT/m), with the density-of-states mass. It leaves out capture through excited or hydrogen-like states, other vibrations, Auger capture and light, so a real one can be far larger. The carrier is taken to be in its band, though many oxides trap holes by themselves. A host's atom between the sites, with an empty site beside it, has sometimes just swung aside by about 1 Å, with its bonds whole. A small v is a vacancy.", "notes_with_values_in_HSE06_unless_they_name_another_method": ["Some of these results are doubtful; see the notes after them."], "band_gap_eV": {"HSE06": 3.02, "DD-r²SCAN": 4.08, "HISS": 4.04, "r²SCAN": 1.79}, "level_above_valence_band_eV": {"HSE06": 0.7, "DD-r²SCAN": 1.28, "HISS": 1.25, "r²SCAN": -0.23}, "distance_between_the_minima_u½Å": {"HSE06": 2.71, "DD-r²SCAN": 2.78, "HISS": 2.84, "r²SCAN": 2.62}, "longest_move_of_an_atom_Å": {"HSE06": 0.14, "DD-r²SCAN": 0.15, "HISS": 0.17, "r²SCAN": 0.15}, "part_of_each_relaxation_energy_from_ions_beyond_the_cell_eV": 0.26, "states": [{"charge": 3, "net_spin_μB": 1, "structure_in_HSE06": "One O lies between the sites, with 1 N at 1.35 Å, 1 Al at 1.98 Å, 1 In at 2.25 Å, 4 O at 2.75 to 2.82 Å and 1 Ga at 2.89 Å. One Al lies 0.48 Å from a 5-fold site of Zn, with 4 O at 1.74 to 1.98 Å and 1 N at 1.87 Å. One N lies 0.60 Å from a 4-fold site of O, with 1 O at 1.35 Å, 1 Al at 1.87 Å, 1 Ga at 2.04 Å and 1 Zn at 2.25 Å. A 4-fold site of O is empty, 1.16 Å from the O, 2.44 Å from the Al and 2.49 Å from the N.", "relaxation_is_a_rough_one_from_an_extended_curve_in": "r²SCAN", "relaxation_energy_eV": {"HSE06": 1.27, "DD-r²SCAN": 1.4, "HISS": 1.49, "r²SCAN": 1.0}, "phonon_energy_meV": {"HSE06": 37, "DD-r²SCAN": 38, "HISS": 38, "r²SCAN": 34}, "Huang_Rhys_factor": {"HSE06": 31.0, "DD-r²SCAN": 34.0, "HISS": 36.0, "r²SCAN": 25.0}}, {"charge": 2, "net_spin_μB": 0, "structure_in_HSE06": "One O lies between the sites, with 1 N at 1.54 Å, 1 Al at 1.87 Å, 1 In at 2.15 Å and 1 O at 2.77 Å. One Al lies 0.36 Å from a 5-fold site of Zn, with 4 O at 1.77 to 1.89 Å and 1 N at 1.84 Å. One N lies 0.52 Å from a 4-fold site of O, with 1 O at 1.54 Å, 1 Al at 1.84 Å, 1 Ga at 1.94 Å and 1 Zn at 2.01 Å. A 4-fold site of O is empty, 1.05 Å from the O, 2.33 Å from the Al and 2.57 Å from the N.", "relaxation_energy_eV": {"HSE06": 1.46, "DD-r²SCAN": 1.57, "HISS": 1.65, "r²SCAN": 1.24}, "phonon_energy_meV": {"HSE06": 37, "DD-r²SCAN": 38, "HISS": 39, "r²SCAN": 33}, "Huang_Rhys_factor": {"HSE06": 36.0, "DD-r²SCAN": 38.0, "HISS": 39.0, "r²SCAN": 33.0}}], "electron_capture": {"reaction": "Al_Zn–N_O(+3) + e⁻ → Al_Zn–N_O(+2)", "centre": "attractive", "energy_released_eV": {"HSE06": 2.32, "DD-r²SCAN": 2.8, "HISS": 2.8, "r²SCAN": 2.02}, "barrier_rests_on_an_extended_curve_in": "DD-r²SCAN", "Marcus's_barrier_eV": {"HSE06": 0.17, "DD-r²SCAN": 0.29, "HISS": 0.24, "r²SCAN": 0.18}, "emitted_light_eV": {"HSE06": 0.86, "DD-r²SCAN": 1.24, "HISS": 1.15, "r²SCAN": 0.79}, "its_width_at_0_K_eV": {"HSE06": 0.59, "DD-r²SCAN": 0.61, "HISS": 0.62, "r²SCAN": 0.55}, "doubts_on_the_cross_section": "An attractive centre often captures much faster through its hydrogen-like states.", "direct_multiphonon_cross_section_at_300_K_cm²": {"HSE06": 6.3e-17, "DD-r²SCAN": 2.5e-18, "HISS": 8.5e-18, "r²SCAN": 7e-17}, "its_range_among_the_hybrids_in_decades": 1.4, "in_HSE06": {"coupling_eV_per_u½Å": 0.0035, "coupling_taken_at": "Al_Zn–N_O(+2)", "Sommerfeld_factor_at_300_K": 21.0, "coefficient_at_300_K_cm³_per_s": 1.5e-09, "cross_section_cm²": {"150 K": 5e-17, "450 K": 8.9e-17}, "its_activation_energy_near_300_K_eV": 0.02}}, "hole_capture": {"reaction": "Al_Zn–N_O(+2) + h⁺ → Al_Zn–N_O(+3)", "centre": "repulsive", "energy_released_eV": {"HSE06": 0.7, "DD-r²SCAN": 1.28, "HISS": 1.25, "r²SCAN": -0.23}, "barrier_on_the_curves_eV": {"HSE06": 0.08, "DD-r²SCAN": 0.0, "HISS": 0.01}, "Marcus's_barrier_eV": {"HSE06": 0.08, "DD-r²SCAN": 0.01, "HISS": 0.02, "r²SCAN": 0.41}, "absorbed_light_that_frees_the_carrier_eV": {"HSE06": 2.16, "DD-r²SCAN": 2.84, "HISS": 2.9, "r²SCAN": 1.0}, "doubts_on_the_cross_section": "A point charge overstates the repulsion of so heavy or weakly screened a carrier.", "direct_multiphonon_cross_section_at_300_K_cm²": {"HSE06": 7e-23, "DD-r²SCAN": 1.4e-21, "HISS": 9.5e-22, "r²SCAN": "under 1e-24"}, "its_range_among_the_hybrids_in_decades": 1.3, "in_HSE06": {"coupling_eV_per_u½Å": 0.0067, "coupling_taken_at": "Al_Zn–N_O(+3)", "Sommerfeld_factor_at_300_K": 1.3e-06, "coefficient_at_300_K_cm³_per_s": 5.7e-16, "cross_section_cm²": {"150 K": "under 1e-24", "450 K": 8.2e-22}, "its_activation_energy_near_300_K_eV": 0.17}}, "agreement_between_methods": {"the_level_lies": {"in the gap's lower half": "HSE06, DD-r²SCAN and HISS", "outside the gap": "r²SCAN"}, "the_lower_barrier_on_the_curves_is": {"the hole's": "HSE06, DD-r²SCAN and HISS", "the electron's": "r²SCAN"}, "the_electron's_capture_is": {"inverted": "HSE06, DD-r²SCAN, HISS and r²SCAN"}, "the_hole's_capture_is": {"not inverted": "HSE06, DD-r²SCAN, HISS and r²SCAN"}, "range_of_λ_among_the_hybrids_as_percent_of_its_mean": 14}, "atoms_in_HSE06": {"orbital_that_takes_the_carrier": "By Löwdin's projections at x = 0.5 and one k-point, which can make like atoms differ, it has 45% on N1 (mostly p) and 31% on O1 (mostly p), and 1% on the half of the atoms that is furthest from the defect.", "bonds_and_near_distances_that_change_most_Å_from_+3_to_+2": ["Zn1–N1 2.250 → 2.007", "O1–N1 1.354 → 1.544", "Zn1–O9 2.266 → 2.383", "O1–Al1 1.978 → 1.869", "In1–O1 2.249 → 2.149", "Ga1–N1 2.037 → 1.944"], "columns": "atom | place at x = 0, in Å from the defect's middle | move to x = 1, in Å | moments at x = 0 and 1, in μB | Bader charges likewise", "nearest_atoms": ["Al1 | -0.03 -0.74 1.17 | 0.02 0.10 -0.10 | 0.02 0.00 | 2.56 2.56", "N1 | 0.08 1.04 0.61 | -0.06 0.10 0.03 | 0.45 0.00 | -0.75 -1.12", "O1 | 0.01 0.29 -0.52 | 0.00 -0.08 -0.07 | 0.35 0.00 | -0.79 -1.02", "O2 | 1.53 -1.49 0.92 | 0.02 0.01 0.06 | 0.01 0.00 | -1.50 -1.49", "O3 | -1.58 -1.54 0.92 | 0.01 0.02 0.02 | 0.00 0.00 | -1.50 -1.48", "O4 | 0.05 -0.54 2.99 | -0.01 0.02 -0.03 | 0.00 0.00 | -1.46 -1.45", "Ga1 | 1.66 2.33 0.69 | -0.04 -0.08 0.00 | 0.03 0.00 | 1.95 1.94", "In1 | -0.03 1.50 -2.41 | -0.01 -0.03 0.08 | 0.01 0.00 | 1.99 1.99", "Zn1 | -1.76 2.33 0.67 | 0.10 -0.09 -0.03 | 0.05 0.00 | 1.35 1.32", "In2 | 1.75 -1.60 -2.37 | -0.02 0.03 0.04 | 0.00 0.00 | 1.95 1.95", "In3 | -1.83 -1.61 -2.43 | 0.01 0.03 0.04 | 0.00 0.00 | 1.95 1.95", "O5 | 1.56 0.34 -3.18 | 0.01 0.01 -0.02 | 0.00 0.00 | -1.28 -1.29", "O6 | -0.04 -2.39 -3.29 | 0.00 0.01 0.01 | 0.00 0.00 | -1.30 -1.30", "O7 | -1.63 0.34 -3.29 | -0.01 0.00 -0.03 | 0.00 0.00 | -1.31 -1.31", "O8 | -1.70 2.34 -1.29 | -0.06 0.02 -0.05 | 0.02 0.00 | -1.29 -1.30", "O9 | -1.53 2.25 2.92 | -0.02 0.01 0.10 | 0.02 0.00 | -1.32 -1.33"]}, "curves_in_HSE06": {"columns": "x | Q in u½Å | the cell's energy in eV above its own minimum, of Al_Zn–N_O(+3) | of Al_Zn–N_O(+2). Brackets mark a point that the curve leaves out, as one charge's electrons are changing their state there or before it, and a dash one that wasn't obtained.", "points": ["-1.31 | -3.56 | 2.621 | –", "-0.99 | -2.69 | 1.420 | (4.404)", "-0.67 | -1.82 | 0.620 | (3.302)", "-0.35 | -0.94 | 0.158 | 2.197", "0.00 | 0.00 | 0.000 | 1.201", "0.25 | 0.68 | 0.074 | 0.673", "0.50 | 1.36 | 0.283 | 0.299", "0.75 | 2.04 | 0.605 | 0.075", "1.00 | 2.71 | 1.007 | 0.000", "1.34 | 3.64 | (1.449) | 0.142", "1.70 | 4.62 | – | 0.606", "2.06 | 5.60 | – | 1.410", "2.43 | 6.59 | – | 2.616"]}, "host_crystal": {"primitive_cell_Å": ["6.6346 0.0248 0.0275", "-1.6479 2.8543 0.0000", "1.6985 0.9806 8.6074"], "supercell_matrix": [[-2, -3, 1], [0, 3, -1], [-1, -3, -1]], "nearest_image_Å": 13.2, "means_over_directions_in_r²SCAN": {"optical_permittivity": 4.05, "static_permittivity": 11.9, "mean_longitudinal_optical_phonon_meV": 70}, "masses_of_one_band_and_valley_in_HSE06": {"electron": {"density_of_states": 0.25, "harmonic_mean": 0.25}, "hole": {"density_of_states": 2.1, "harmonic_mean": 1.7}}}, "notes_on_the_results": {"notes_with_values_in_HSE06_unless_they_name_another_method": ["Al_Zn–N_O(+3) is never the lowest charge (a negative U), by at least 0.26 eV: +5 and +1 are equal at 0.59 eV from the valence band's edge, though their lowest states and its own aren't all on one kind of site.", "This Al_Zn–N_O(+2) lies 0.34 eV above the lowest that was found at that charge, which lies on site 3 of O's 4 kinds (2 Ga and 2 Zn at a mean 2.03 Å in the crystal). The level between the two charges' lowest states, which needs a change of site, is at 0.36 eV from the valence band's edge.", "Al_Zn–N_O(+2) is never the lowest charge (a negative U), by at least 0.03 eV: +5 and +1 are equal at 0.59 eV from the valence band's edge, though their lowest states and its own aren't all on one kind of site.", "In the search for starts this pair at +3 lay above its separated parts at every Fermi level, so there it isn't bound, and would last only while they can't move.", "In r²SCAN the level lies outside the gap, so one of the two charges would give up its carrier to a band."]}, "run_times": ["HSE06 relaxation and search for lower electronic states in our DFT code, 4 runs (168 atoms): 24 to 50 s each on one H100.", "HSE06 in our DFT code: both charges' relaxations, the points of both curves, and the searches for lower electronic states (168 atoms): 202 s on one H100.", "HSE06 relaxation of the perfect supercell, and band edges in the primitive cell, in our DFT code (168 atoms): 20 s on one H200.", "HSE06 electron–phonon couplings with the band edges in our DFT code (168 atoms): 164 s on one H100.", "DD-r²SCAN in our DFT code: both charges' relaxations, the points of both curves, and the searches for lower electronic states (168 atoms): 271 s on one H100.", "DD-r²SCAN relaxation of the perfect supercell, and band edges in the primitive cell, in our DFT code (168 atoms): 27 s on one H200.", "HISS in our DFT code: both charges' relaxations, the points of both curves, and the searches for lower electronic states (168 atoms): 312 s on one H100.", "HISS relaxation of the perfect supercell, and band edges in the primitive cell, in our DFT code (168 atoms): 41 s on one H200.", "r²SCAN in our DFT code: both charges' relaxations, the points of both curves, and the searches for lower electronic states (168 atoms): 1,106 s on 32 vCPUs (Intel Xeon 6975P-C).", "r²SCAN relaxation of the perfect supercell, and band edges in the primitive cell, in our DFT code (168 atoms): 18 s on 32 vCPUs (AMD EPYC)."]}